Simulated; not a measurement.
{"formula": "Sr2RhPd3Sn4", "space_group": "P-4m2", "property": "Mössbauer parameters", "of": {"nucleus": "119Sn"}, "method": {"name": "r²SCAN", "program": "dft", "known_error": "In our tests its isomer shifts missed 27 measured ones by 0.12 mm/s on average, and its splittings were typically a quarter off, and too large for tin(II)."}, "notes": ["The parameters are for atoms at rest. Velocities are for the γ ray of 23.87 keV. The splitting has the sign of eQVzz, for the excited level's tabulated quadrupole moment Q of −132 mb (Stone, IAEA, INDC(NDS)-0833, 2021). A site's number counts its element's sites in the structure's order.", "The isomer shift is against CaSnO₃ or SnO₂, from the density at the nucleus by a straight line that is fitted to the measured shifts of 27 sites. How well it ranks similar crystals hasn't been tested.", "Spin–orbit coupling is left out, which can move the gradients at and beside Sn. In our tests it moved some heavy elements' by next to nothing, and Bi's in Bi₂Se₃ by over half."], "values": {"sites": {"Sn1": {"isomer_shift_mm_per_s": 1.87, "quadrupole_splitting_mm_per_s": 1.21, "Vzz_1e21_V_per_m2": -14.6, "asymmetry": 0, "Vzz_axis": "along c"}, "Sn2": {"isomer_shift_mm_per_s": 1.87, "quadrupole_splitting_mm_per_s": 1.26, "Vzz_1e21_V_per_m2": -15.2, "asymmetry": 0, "Vzz_axis": "along c"}, "Sn3": {"isomer_shift_mm_per_s": 1.78, "quadrupole_splitting_mm_per_s": -0.42, "Vzz_1e21_V_per_m2": 5.04, "asymmetry": 0.14, "Vzz_axis": "at right angles to c"}}, "mean_isomer_shift_mm_per_s": 1.83}, "structure": {"cell": {"a": 4.556, "c": 11.055}, "sites": [["Sr", "2g", 0, 0.5, 0.2462], ["Rh", "1a", 0, 0, 0], ["Pd", "1b", 0.5, 0.5, 0], ["Pd", "2g", 0, 0.5, 0.6354], ["Sn", "1c", 0.5, 0.5, 0.5], ["Sn", "1d", 0, 0, 0.5], ["Sn", "2g", 0, 0.5, 0.878]], "relaxed_in": "r²SCAN", "starting_structure": "a calculated one from the Alexandria database"}, "ground_state": {"method": "r²SCAN", "program": "dft", "energy_above_hull_meV_per_atom": 8, "magnetic_order": "none"}, "notes_on_the_results": {"notes": ["By Löwdin's projections, Sn1's valence shell holds 1.36 s and 2.72 p electrons, of which the p orbital along the axis of Vzz holds 1.07 electrons, and the two across it 0.83 each on average; Sn2's valence shell holds 1.37 s and 2.72 p electrons, of which the p orbital along the axis of Vzz holds 1.07 electrons, and the two across it 0.83 each on average; Sn3's valence shell holds 1.35 s and 2.79 p electrons, of which the p orbital along the axis of Vzz holds 0.92 electrons, and the two across it 0.93 each on average. These counts move charge from anions to cations, so they compare only between sites with like neighbours, and to about 0.03 electron. In our tests such counts followed large changes of a gradient, but not always those of about 10%. In a few test crystals an s electron was worth about +3.6 mm/s of shift, and a p electron −0.4."]}, "run_times": {"this_property": ["r²SCAN single point with electric field gradients (10 atoms, 1,620 k-points): 22 s on 16 vCPUs (AMD EPYC).", "r²SCAN single point with electric field gradients (10 atoms, 784 k-points): 65 s on 4 vCPUs (AMD EPYC).", "r²SCAN single point (10 atoms, 384 k-points): 48 s on 4 vCPUs (AMD EPYC).", "Together these used 13 vCPU-minutes."]}}